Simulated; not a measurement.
{"material": "AlN with Be on 8.33% of the cation sites and Sn on 8.33% of the cation sites, stress-free", "wanted": "its permittivity, stiffness and piezoelectric constants", "series": ["AlN with 4 Be on cation sites and 4 X on cation sites, in a cell of 48 formula units, stress-free: the element X changes", "AlN with n Be on cation sites and n Sn on cation sites, in a cell of 48 formula units, stress-free: the number n changes", "AlN with 4 X on cation sites and 4 Sn on cation sites, in a cell of 48 formula units, stress-free: the element X changes"], "method": "Plane-wave PAW DFT in our DFT code, at 0 K, in a neutral periodic cell of 48 formula units, Al40Be4Sn4N48, with a smooth cutoff centred at 570 eV (510 in HSE06). Structures were searched with the learned potential PET-MAD, and relaxed on the forces of r²SCAN+rVV10. The cations are in one fixed quasi-random arrangement. The cell's a and c are relaxed, and it keeps its hexagonal shape. Values in r²SCAN, PBEsol, LDA and HSE06 are each relaxed again in that functional, on its own lattice. Gaps are between the last filled and the first empty level on four k-points that include Γ, after a search for lower electronic states. Optical permittivities and Born charges are by perturbation theory, on k-points that our DFT code refines. The ions' harmonic response, the stiffness and the Berry phases are by finite differences on the k-point (¼, ¼, ¼), and in HSE06 on those four points.", "definitions": "Permittivities are relative and at fixed strain, stiffnesses are at fixed field, and piezoelectric constants are the proper ones. All are those of one domain, with no part from moving walls, hopping defects or a change of phase. Axis 3 is c, from a cation to the anion that it bonds along c, and the tensors are averaged about it. d33f = e33/C33 and e31f = e31 − e33·C13/C33 are a clamped film's, kt² = e33²/(e33² + ε₀·ε33·C33), and the sound speed is the longitudinal one at open circuit. The effective polar frequency is that at which one vibration with all the Born charges' strength would give the ions' part of the permittivity. The shifts are means along axis 3, for a field or a strain along it, and linearity is tested only there. Coordinations are Hoppe's effective ones.", "known_errors": ["Mean errors of r²SCAN+rVV10 against measurements at room temperature, with marks that were set beforehand: undoped wurtzites' stiffness, 5% on 15 values (mark 10%); undoped wurtzites' piezoelectric constants, 17% on 6 values (mark 20%); undoped wurtzites' static permittivity, 8% on 5 values (mark 15%); AlScN's stiffness, 5% on 14 values (mark 10%) and 8% on 6 changes with doping (mark 50%); AlScN's piezoelectric constants e, 10% on 11 values (mark 20%) and 22% on 2 changes with doping (mark 50%); AlScN's piezoelectric constants d, 13% on 7 values (mark 30%); d33 in wurtzite alloys other than AlScN, 57% on 4 values (mark 30%), which misses; their gain in d33, 37% on 6 changes with doping (mark 50%); AlN alloys' coupling, 36% on 7 values (mark 30%) and 65% on 2 changes with doping (mark 50%), which misses; AlN alloys' sound speed, 6% on 5 values (mark 7%) and 20% on 3 changes with doping (mark 50%); AlN alloys' static permittivity, 19% on 8 values (mark 20%); wurtzites' optical permittivity, 12% on 11 values (mark 10%) and 37% on 5 changes with doping (mark 50%), which misses.", "For AlN and its alloys alone, the sizes were off by these amounts: static permittivity −35 to +15% (9 values); constants e −13 to +24% (14 values); constants d −22 to +28% (9 values); coupling −4 to +94% (7 values); stiffness −16 to +14% (19 values); optical permittivity −6 to −3% (3 values).", "Most alloys' measured values are films' or resonators', and laboratories differ by up to about half, so that error may not all be the method's. Strained films, GaN's piezoelectric constants and hosts other than AlN, GaN and ZnO weren't checked against measurements.", "Against denser k-meshes, in three alloys, the semilocal permittivities, stiffnesses and e33 moved by 0.2% at most, and the shears' e by under 2%.", "In 8 polar cells VASP, along our DFT code's patterns of shifts, differed on average by 12.6% in the ions' part of ε33, 1.2% in e33 and 0.3% in C33.", "In 12 nitride alloys, the standard deviation between two or three quasi-random arrangements was 0 to 8% in e33, 1 to 12% in d33f and 0 to 5% in ε33."], "phases": {"wurtzite": {"static_permittivity_33": {"r²SCAN+rVV10": 10.32, "r²SCAN": 10.36, "PBEsol": 11.02, "LDA": 10.7, "HSE06": 10.23}, "static_permittivity_11": {"r²SCAN+rVV10": 8.58, "r²SCAN": 8.62, "PBEsol": 9.11, "LDA": 8.87, "HSE06": 8.51}, "optical_permittivity_33": {"r²SCAN+rVV10": 4.73, "r²SCAN": 4.71, "PBEsol": 5.19, "LDA": 5.07, "HSE06": 4.59}, "optical_permittivity_11": {"r²SCAN+rVV10": 4.47, "r²SCAN": 4.45, "PBEsol": 4.87, "LDA": 4.76, "HSE06": 4.36}, "e33_C_per_m2": {"r²SCAN+rVV10": 1.6, "r²SCAN": 1.54, "PBEsol": 1.67, "LDA": 1.74, "HSE06": 1.61}, "e31_C_per_m2": {"r²SCAN+rVV10": -0.6, "r²SCAN": -0.57, "PBEsol": -0.64, "LDA": -0.67, "HSE06": -0.59}, "e15_C_per_m2": {"r²SCAN+rVV10": -0.31, "r²SCAN": -0.29, "PBEsol": -0.34, "LDA": -0.37, "HSE06": -0.31}, "d33_pm_per_V": {"r²SCAN+rVV10": 6.0, "r²SCAN": 5.7, "PBEsol": 6.9, "LDA": 6.9, "HSE06": 6.1}, "d31_pm_per_V": {"r²SCAN+rVV10": -2.4, "r²SCAN": -2.3, "PBEsol": -2.8, "LDA": -2.8, "HSE06": -2.4}, "d15_pm_per_V": {"r²SCAN+rVV10": -2.7, "r²SCAN": -2.5, "PBEsol": -3.3, "LDA": -3.4, "HSE06": -2.7}, "d33f_pm_per_V": {"r²SCAN+rVV10": 4.52, "r²SCAN": 4.37, "PBEsol": 5.08, "LDA": 5.07, "HSE06": 4.56}, "e31f_C_per_m2": {"r²SCAN+rVV10": -1.08, "r²SCAN": -1.03, "PBEsol": -1.18, "LDA": -1.24, "HSE06": -1.09}, "thickness_coupling_kt2_percent": {"r²SCAN+rVV10": 7.3, "r²SCAN": 6.8, "PBEsol": 8.0, "LDA": 8.5, "HSE06": 7.5}, "C33_GPa": {"r²SCAN+rVV10": 354, "r²SCAN": 353, "PBEsol": 328, "LDA": 344, "HSE06": 352}, "C11_GPa": {"r²SCAN+rVV10": 383, "r²SCAN": 381, "PBEsol": 356, "LDA": 373, "HSE06": 383}, "C12_GPa": {"r²SCAN+rVV10": 134, "r²SCAN": 131, "PBEsol": 129, "LDA": 136, "HSE06": 134}, "C13_GPa": {"r²SCAN+rVV10": 107, "r²SCAN": 105, "PBEsol": 106, "LDA": 112, "HSE06": 109}, "C44_GPa": {"r²SCAN+rVV10": 113, "r²SCAN": 114, "PBEsol": 103, "LDA": 107, "HSE06": 114}, "sound_speed_along_c_km_per_s": {"r²SCAN+rVV10": 10.12, "r²SCAN": 10.1, "PBEsol": 9.82, "LDA": 9.96, "HSE06": 10.1}, "gap_eV": {"r²SCAN+rVV10": 3.07, "r²SCAN": 3.08, "PBEsol": 2.51, "LDA": 2.66, "HSE06": 3.97}, "lattice_constants_A": {"r²SCAN+rVV10": [3.119, 4.991], "r²SCAN": [3.123, 4.998], "PBEsol": [3.126, 5.0], "LDA": [3.101, 4.96], "HSE06": [3.119, 4.984]}, "what_explains_them_in_r²SCAN+rVV10": {"c_over_a": 1.6, "mean_u": 0.3818, "least_and_most_buckling_of_a_column_A": [0.49, 0.67], "volume_per_cation_site_A3": 21.02, "density_g_per_cm3": 3.724, "by_element": {"Al": {"coordination": 4.0, "bond_A": 1.89, "bader_charge_e": 2.5, "born_charge_11_33_e": [2.54, 2.71], "shift_against_N_pm_per_MV_per_cm": 0.22, "shift_against_N_pm_per_percent_of_strain": 0.95}, "Be": {"coordination": 4.0, "bond_A": 1.836, "bader_charge_e": 1.73, "born_charge_11_33_e": [1.82, 1.88], "shift_against_N_pm_per_MV_per_cm": 0.28, "shift_against_N_pm_per_percent_of_strain": -0.09}, "Sn": {"coordination": 4.0, "bond_A": 2.032, "bader_charge_e": 2.04, "born_charge_11_33_e": [3.19, 3.43], "shift_against_N_pm_per_MV_per_cm": 0.34, "shift_against_N_pm_per_percent_of_strain": 1.7}, "N": {"coordination": 4.0, "bond_A": 1.896, "bader_charge_e": -2.4, "born_charge_11_33_e": [-2.53, -2.7]}}, "effective_polar_frequency_11_33_per_cm": [630, 577], "ions'_part_of_the_permittivity_33": {"linear": 5.59, "between fields of ±1 MV/cm": 5.58}, "with_the_ions_clamped": {"e33_C_per_m2": -0.43, "C33_GPa": 463}, "ions'_part_of_e33_C_per_m2": {"linear": 2.03, "between strains of ±0.5%": 2.03}}}}, "changes": {"from": "AlN, stress-free", "the wurtzite phase's static permittivity along c": {"r²SCAN+rVV10": 1.17, "r²SCAN": 1.19, "PBEsol": 1.23, "LDA": 1.17, "HSE06": 1.08, "methods_agree_on_the_sign": "yes"}, "the wurtzite phase's e33, in C/m²": {"r²SCAN+rVV10": 0.09, "r²SCAN": 0.08, "PBEsol": 0.08, "LDA": 0.1, "HSE06": 0.08, "methods_agree_on_the_sign": "yes"}, "the wurtzite phase's d33 with its plane clamped, in pm/V": {"r²SCAN+rVV10": 0.6, "r²SCAN": 0.56, "PBEsol": 0.6, "LDA": 0.64, "HSE06": 0.54, "methods_agree_on_the_sign": "yes"}, "the wurtzite phase's thickness coupling kt², in %": {"r²SCAN+rVV10": 0.5, "r²SCAN": 0.4, "PBEsol": 0.4, "LDA": 0.6, "HSE06": 0.4, "methods_agree_on_the_sign": "yes"}, "the wurtzite phase's C33, in GPa": {"r²SCAN+rVV10": -30, "r²SCAN": -31, "PBEsol": -26, "LDA": -27, "HSE06": -29, "methods_agree_on_the_sign": "yes"}}, "r²SCAN+rVV10_structure_of_the_wurtzite_phase": {"cell_A": [[9.356, 0.0, 0.0], [0.0, 10.803, 0.0], [0.0, 0.0, 9.981]], "fractional_positions": {"Al": "0.9981 0.9992 0.9965; 0.1674 0.2470 0.9983; 0.0031 0.1611 0.2501; 0.1683 0.4105 0.2460; 0.0021 0.9985 0.5004; 0.1676 0.2420 0.5009; 0.0018 0.1647 0.7495; 0.1672 0.4148 0.7564; 0.0017 0.5022 0.9935; 0.1657 0.7542 0.9872; 0.0020 0.6730 0.2528; 0.1674 0.9242 0.2540; 0.0005 0.5018 0.5078; 0.1662 0.7591 0.5098; 0.0034 0.6684 0.7501; 0.1720 0.9182 0.7457; 0.3366 0.0014 0.9960; 0.5016 0.2451 0.9939; 0.3332 0.1638 0.2532; 0.4972 0.4055 0.2452; 0.5009 0.2421 0.5044; 0.3359 0.1673 0.7457; 0.3370 0.4978 0.9819; 0.4999 0.7583 0.9816; 0.4985 0.9286 0.2514; 0.4964 0.7623 0.5154; 0.4978 0.9214 0.7498; 0.8310 0.2415 0.9914; 0.6636 0.1585 0.2459; 0.6640 0.9993 0.4985; 0.8325 0.2435 0.5067; 0.6624 0.1656 0.7529; 0.8313 0.4145 0.7528; 0.6625 0.4975 0.9834; 0.8334 0.7557 0.9910; 0.8332 0.9235 0.2462; 0.6658 0.4965 0.5166; 0.8361 0.7541 0.5080; 0.6615 0.6657 0.7513; 0.8302 0.9202 0.7535", "Be": "0.3336 0.0018 0.5049; 0.5017 0.4116 0.7609; 0.3342 0.6694 0.7606; 0.6649 0.0002 0.9986", "Sn": "0.3280 0.6679 0.2397; 0.3373 0.4971 0.5186; 0.8362 0.4111 0.2486; 0.6670 0.6727 0.2522", "N": "0.0014 0.0001 0.1888; 0.1654 0.2475 0.1904; 0.9981 0.1659 0.4398; 0.1581 0.4122 0.4369; 0.9996 0.9991 0.6897; 0.1661 0.2514 0.6897; 0.0016 0.1657 0.9389; 0.1647 0.4146 0.9440; 0.0115 0.5080 0.1872; 0.1540 0.7608 0.1824; 0.0011 0.6672 0.4427; 0.1703 0.9198 0.4423; 0.0006 0.4994 0.6949; 0.1721 0.7477 0.6961; 0.9989 0.6675 0.9390; 0.1673 0.9199 0.9370; 0.3312 0.0017 0.1875; 0.4999 0.2444 0.1879; 0.3340 0.1642 0.4417; 0.5118 0.4114 0.4350; 0.3340 0.0027 0.6838; 0.5007 0.2557 0.6920; 0.3320 0.1673 0.9378; 0.5010 0.4112 0.9370; 0.3344 0.4877 0.1836; 0.4990 0.7656 0.1774; 0.3341 0.6761 0.4463; 0.4962 0.9194 0.4404; 0.3379 0.5022 0.7188; 0.4939 0.7496 0.7007; 0.3329 0.6680 0.9445; 0.5047 0.9240 0.9386; 0.6664 0.9975 0.1860; 0.8344 0.2356 0.1844; 0.6687 0.1662 0.4375; 0.8333 0.4162 0.4542; 0.6665 0.0009 0.6866; 0.8335 0.2483 0.6943; 0.6660 0.1600 0.9412; 0.8351 0.4143 0.9453; 0.6553 0.4955 0.1796; 0.8443 0.7560 0.1848; 0.6640 0.6662 0.4576; 0.8333 0.9154 0.4381; 0.6627 0.4968 0.7012; 0.8327 0.7502 0.6949; 0.6673 0.6671 0.9428; 0.8291 0.9207 0.9418"}}, "run_times": ["one phase's search with PET-MAD, and its r²SCAN+rVV10 relaxations in our DFT code, 2 runs (96 atoms): 138 to 215 s each on 4 vCPUs (AMD EPYC).", "r²SCAN+rVV10 relaxations and responses to fields and strains, for 1 phase, in our DFT code (96 atoms): 1,289 s on 16 vCPUs (Intel Xeon).", "the phases relaxed again in r²SCAN, in our DFT code, with steps from PET-MAD (96 atoms): 75 s on 8 vCPUs (Intel Xeon).", "r²SCAN relaxations and responses to fields and strains, for 1 phase, in our DFT code (96 atoms): 1,051 s on 16 vCPUs (Intel Xeon).", "the phases relaxed again in PBEsol, in our DFT code, with steps from PET-MAD (96 atoms): 54 s on 8 vCPUs (Intel Xeon).", "PBEsol relaxations and responses to fields and strains, for 1 phase, in our DFT code (96 atoms): 430 s on 16 vCPUs (Intel Xeon).", "the phases relaxed again in LDA, in our DFT code, with steps from PET-MAD (96 atoms): 41 s on 8 vCPUs (Intel Xeon).", "LDA relaxations and responses to fields and strains, for 1 phase, in our DFT code (96 atoms): 333 s on 16 vCPUs (AMD EPYC).", "HSE06 relaxations and responses to fields and strains, for 1 phase, in our DFT code (96 atoms): 10,797 s on 16 vCPUs (Intel Xeon)."]}